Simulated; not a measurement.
{"series": "The hops that limit the travel of guests between the sites in 3C-SiC, at the charge 0", "what_changes": "the guest", "about": "These values are gathered from the members' own records, and the series may have further members that aren't given here. A pair of members is compared in the methods that have both. The methods disagree on it if two put it in opposite orders, each by more than any stated margin, and it's otherwise too close to tell if one is within that margin. Signs are counted likewise. A percentage is null where the mean size is within the margin. Agreement between methods doesn't show that they're right.", "quantities": [{"quantity": "the migration volume, in Å³", "methods_and_checks": ["Plane-wave PAW DFT, from supercells' stresses, with each method on its own lattice. This kind missed its check against measurements. The main methods missed five measured migration volumes, all small, by 93% of their mean size on average. Only one was in a host with a gap, germanium, where r²SCAN has the right sign but over twice the size. No saddle's anisotropy was checked. A migration volume can depend on the supercell's size, mostly in oxides and Ge. In r²SCAN a larger supercell changed 13 of 77 migration volumes by over 10% and 0.5 Å³, with a median of 19% among those. Ten of them were among the 32 in oxides, and two among the five in Ge."], "members": [{"member": "an interstitial Ar", "note": "This volume depends on the supercell, as a larger one changed it by +0.7 Å³ in r²SCAN, or 7% of the host's volume per atom."}, {"member": "an interstitial Co", "r²SCAN": 4.6, "HSE06": 4.3, "PBEsol": 4.4}, {"member": "an interstitial Fe", "r²SCAN": 5.3, "HSE06": 5.1, "PBEsol": 4.9}, {"member": "an interstitial Ge", "note": "In its lowest form the added Ge has taken a site of C, and the atom between the sites is the C that it ousted.", "r²SCAN": -4.8, "DD-r²SCAN": -4.8}, {"member": "an interstitial He", "r²SCAN": 1.8, "HSE06": 1.8, "PBEsol": 1.8}, {"member": "an interstitial Mo", "note": "The atom that moves most is Si.", "r²SCAN": 0.8, "HSE06": 1.1, "PBEsol": 0.5}, {"member": "an interstitial N", "HSE06": -3.2}, {"member": "an interstitial O", "r²SCAN": 0.6, "HSE06": 0.4, "PBEsol": 0.5}, {"member": "an interstitial Pd", "r²SCAN": 2.9, "HSE06": 2.9, "PBEsol": 2.3}, {"member": "an interstitial Pt", "r²SCAN": 0.8, "HSE06": 1.1, "PBEsol": 0.3}, {"member": "an interstitial S", "note": "The atom that moves most is Si.", "r²SCAN": 0.7, "HSE06": 0.7, "PBEsol": 0.8}]}]}